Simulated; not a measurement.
{"formula": "Sr2AcPaO6", "space_group": "P2_1/c", "property": "electric field gradients and quadrupole couplings", "method": {"name": "r²SCAN", "program": "dft", "known_error": "In our tests on 74 crystals, 83 quadrupole couplings of various elements lay typically 10% from the measured ones, and within 25% four times in five, though small ones can be far off."}, "notes": ["The gradients are for atoms at rest. Vzz is the tensor's principal value of largest size. A coupling is the size of eQVzz/h, for the isotope's tabulated quadrupole moment Q (Stone, IAEA, INDC(NDS)-0833, 2021). A site's number counts its element's sites in the structure's order. The gradients are calculated with harder PAW data than usual, which can change the gradients at elements other than Pa by about a tenth.", "Spin–orbit coupling is left out, which can move the gradients at and beside Pa. In our tests it moved some heavy elements' by next to nothing, and Bi's in Bi₂Se₃ by over half.", "The remaining notes are on the crystal's structure and ground state.", "Few compounds of Pa have been made, so a missing competing phase is likelier than usual.", "Where empty 5f levels set the gap, that in r²SCAN can be far narrower than a hybrid functional's, and we haven't tested it against measurement.", "With spin–orbit coupling a gap in r²SCAN is usually too narrow, so it needn't be nearer the real one than the gap without."], "values": {"sites": {"Sr": {"Vzz_1e21_V_per_m2": -7.09, "asymmetry": 0.61, "isotope": "87Sr", "quadrupole_coupling_size_MHz": 52.3, "highest_NQR_line_MHz": 8.45}, "Ac": {"Vzz_1e21_V_per_m2": 21.1, "asymmetry": 0.79}, "Pa": {"Vzz_1e21_V_per_m2": 17.0, "asymmetry": 0.74, "Vzz_axis": "at 57° to its shortest bond (to O)"}, "O1": {"Vzz_1e21_V_per_m2": 2.09, "asymmetry": 0.7, "isotope": "17O", "quadrupole_coupling_size_MHz": 1.29, "highest_NQR_line_MHz": 0.359}, "O2": {"Vzz_1e21_V_per_m2": 1.84, "asymmetry": 0.46, "isotope": "17O", "quadrupole_coupling_size_MHz": 1.14, "highest_NQR_line_MHz": 0.329}, "O3": {"Vzz_1e21_V_per_m2": -0.87, "asymmetry": 0.32, "isotope": "17O", "quadrupole_coupling_size_MHz": 0.54, "highest_NQR_line_MHz": 0.159}}}, "structure": {"cell": {"a": 6.115, "b": 6.349, "c": 10.722, "beta": 124.64}, "sites": [["Sr", "4e", 0.2303, 0.0474, 0.7431], ["Ac", "2a", 0, 0, 0], ["Pa", "2d", 0.5, 0, 0.5], ["O", "4e", 0.1529, 0.1762, 0.4452], ["O", "4e", 0.2458, 0.7164, 0.4218], ["O", "4e", 0.3934, 0.0676, 0.2696]], "relaxed_in": "r²SCAN", "starting_structure": "a calculated one from the Alexandria database"}, "ground_state": {"method": "r²SCAN", "program": "dft", "energy_above_hull_meV_per_atom": 21, "magnetic_order": "none"}, "run_times": {"this_property": ["r²SCAN single point with electric field gradients (20 atoms, 120 k-points, 800 eV cutoff): 36 s on 16 vCPUs (Intel Xeon)."]}}